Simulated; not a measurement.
{"formula": "ScAl2Sn", "space_group": "I4/mmm", "property": "optical response and colour of a metal", "method": {"name": "r²SCAN", "program": "dft", "known_error": "In our tests on 21 metals, its reflectance near 633 nm missed the measured one by 4 percentage points in the median, but by 19 to 28 in copper, TiN and AuAl₂, and in an earlier test by 38 in VN."}, "notes": ["The spectrum is that of independent particles, without local fields or spin–orbit coupling. The free electrons' damping isn't calculated, but taken as 0.1 eV. The transitions between bands are smeared by 0.1 eV, and their lifetimes, which would smooth peaks and dips, are left out.", "A reflectance is a flat surface's at normal incidence, and the colour is that of its mirror reflection in daylight. They and ε are means over polarisations. The film is free-standing and has that mean ε, and the sunlight is AM1.5G. The sphere is far smaller than the wavelength, and a value for a range is a mean over photon energy.", "The lowest plasmon is taken as the first energy at which ε₁ rises through zero with an ε₂ under 2, or under 5 if that zero is sharp. The strongest peak of energy loss can lie far higher. Over 8 eV ε₁ often grazes zero, so the plasmon can be many eV wide, and another zero could have counted. Its energy hasn't been tested against measurement.", "The remaining notes are on the crystal's structure and ground state.", "r²SCAN puts grey tin, the reference for Sn, about 0.1 eV per atom too far below white tin, the metal (against the real difference in Mehl et al., arXiv:2010.07168). So a metal's formation energy can be about 0.1 eV too high for each Sn atom, as our fit to measured intermetallics also finds, with a wide scatter. That changes its energy above the hull only where elemental Sn is a competing phase."], "structure": {"cell": {"a": 4.066, "c": 9.35}, "sites": [["Sc", "2a", 0, 0, 0], ["Al", "4d", 0, 0.5, 0.25], ["Sn", "2b", 0, 0, 0.5]], "relaxed_in": "r²SCAN", "starting_structure": "a calculated one from the Alexandria database"}, "values": {"unscreened_plasma_energy_of_free_electrons_eV": 5.29, "least_unscreened_plasma_energy_over_polarisations_eV": 5.23, "polarisation_of_plasmon_and_onset": "none, as they are those of the mean ε", "lowest_plasmon_eV": 14.98, "interband_onset_eV": null, "reflectance_percent": {"450 nm": 65, "550 nm": 68, "633 nm": 62, "650 nm": 62}, "permittivity_at_633_nm": {"ε1": 8.1, "ε2": 42}, "interband_ε2": {"0.5 eV": 39, "0.75 eV": 26, "1 eV": 26, "1.25 eV": 34, "1.5 eV": 37, "2 eV": 43, "3 eV": 20, "5 eV": 8.5}, "colour_CIELAB": {"L*": 86, "a*": -4, "b*": 1, "C*": 4}, "sunlight_absorbed_by_an_opaque_piece_percent": 36, "daylight_through_a_10_nm_film_percent": 9, "width_of_hyperbolic_range_eV": 0.0, "absorption_of_a_small_sphere_in_water_um2_per_um3": {"400 to 700 nm": 8.7, "700 to 1350 nm": 3.5}, "mean_interband_ε2_from_800_to_2500_nm": 31}, "ground_state": {"method": "r²SCAN", "program": "dft", "energy_above_hull_meV_per_atom": 96, "magnetic_order": "none"}, "notes_on_the_results": {"notes": ["The free electrons' plasma energy is 5.29 eV (5.3 across c and 5.2 along c). The mean ε₁ first rises through zero at 0.91 eV, but with an ε₂ of 28 that is too damped to count as a plasmon. The lowest zero that is sharp, or has little loss, is the plasmon at 14.98 eV.", "Up to 8 eV, the mean ε₂ of the transitions between bands has local peaks of 40 at 0.5 eV and 45 at 2.1 eV. It is already over 1 at 0.3 eV, the lowest energy that is looked at, so no onset is given. A clear window, in which it stays under 1 just above the plasmon, is looked for only where the plasmon lies under 5 eV.", "At 633 nm, depending on the polarisation, it reflects 61% across c and 65% along c, a contrast of 4 points.", "The absorption of a small sphere of it in water has no strong, clear peak between 0.5 and 5 eV, but rises to 46 μm² per μm³ by 5 eV. The sphere's plasmon needs ε₁ near −3.5 and a small ε₂.", "From 0.85 eV to 0.95 eV, ε₁ is negative for one polarisation and positive for another. But to count as hyperbolic it has to be larger in size than ε₂ in both, and no such range is 0.05 eV wide. Within that stretch it comes nearest at 0.89 eV, where ε is −5.1 + 30i across c and 4.8 + 25i along c."]}, "run_times": {"this_property": ["r²SCAN single point with independent-particle optics (4 atoms, 864 k-points, 45 bands, k·p interpolation between the k-points): 31 s on 4 vCPUs (Intel Xeon)."]}}